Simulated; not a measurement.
{"formula": "La2Ru2Al", "space_group": "C2/c", "property": "relaxed structure and formation energy", "method": {"name": "r²SCAN", "program": "dft", "known_error": "On alloys and other crystals with few anions or none in our tests, it missed measured formation enthalpies by 0.05 eV per atom and volumes by 1.5% on average. Its competing phases and elements may have used any of our builds. Put on one zero, their energies agreed within 0.13 meV per atom in nine of ten, but about one magnetic run in fifty ended in another state."}, "notes": ["A learned potential took the relaxation's first steps, and DFT finished it. No distortion of lower symmetry was looked for, except any that an order of spins or orbitals brings, so the crystal may be unstable against one.", "The hull is built from a list of measured and predicted phases of these elements, in the same method. Most of those were relaxed by a learned potential and then loosely by DFT, which in a few left the potential's cell as it was.", "In our tests the cohesive energies of 22 transition metals missed by 0.4 eV per atom on average, and a compound carries its elements' errors in proportion.", "The states at the Fermi level are averaged over about 0.1 eV.", "The formation energy is relative to double hcp La, hcp Ru and fcc Al."], "structure": {"cell": {"a": 10.2, "b": 5.962, "c": 7.843, "beta": 111.02}, "sites": [["La", "8f", 0.1526, 0.1372, 0.1602], ["Ru", "8f", 0.1363, 0.3433, 0.5332], ["Al", "4e", 0, 0.5817, 0.25]], "relaxed_in": "r²SCAN", "before_relaxation": {"source": "a calculated one from the Alexandria database", "space_group": "C2/c", "cell": {"a": 10.286, "b": 5.76, "c": 7.912, "beta": 108.42}, "sites": [["La", "8f", 0.1487, 0.1405, 0.1493], ["Ru", "8f", 0.1346, 0.3458, 0.5269], ["Al", "4e", 0, 0.5935, 0.25]]}}, "values": {"formation_energy_eV_per_atom": -0.434, "energy_above_hull_meV_per_atom": 42, "cohesive_energy_eV_per_atom": 5.24, "band_gap_eV": 0.0, "states_at_fermi_level_per_eV_per_atom": 0.39, "unenhanced_sommerfeld_coefficient_mJ_per_K2_per_mol_of_atoms": 0.92, "density_g_per_cm3": 7.56, "volume_Å3_per_atom": 22.26, "magnetic_order": "none", "dimensions_of_bonding": 3, "is_polar": false, "nearest_neighbours_Å": {"Ru–Al": 2.58, "La–Ru": 2.59}, "neighbours": {"La": "6 Ru (1 at 2.59 and 5 at 3.02 to 3.51 Å), 3 Al (1 at 3.28, 1 at 3.37 and 1 at 3.46 Å) and 5 La at 3.58 to 3.96 Å [1 more Al at 3.83 Å]", "Ru": "2 Al at 2.58 and 2.59 Å, 6 La (1 at 2.59 and 5 at 3.02 to 3.51 Å) and 1 Ru at 2.79 Å [1 more Ru at 3.23 Å]", "Al": "4 Ru (2 at 2.58 and 2 at 2.59 Å) and 6 La (2 at 3.28, 2 at 3.37 and 2 at 3.46 Å)"}, "lowest_mixture_of_other_formulas": [{"formula": "La2Ru", "space_group": "Pnma", "share_of_atoms": 0.6, "formation_energy_eV_per_atom": -0.319, "structure_is_from": "OQMD"}, {"formula": "RuAl", "space_group": "Pm-3m", "share_of_atoms": 0.4, "formation_energy_eV_per_atom": -0.712, "structure_is_from": "the Materials Project"}], "energy_above_that_mixture_meV_per_atom": 42}, "notes_on_the_results": {"notes": ["Another structure of this formula, one built by analogy with a form of Ce₂Ru₂Al, in space group Cmce, lies 12 meV per atom below the crystal. That structure has a formation energy of −0.447 eV per atom and 22.2 Å³ per atom, and is listed with 10 atoms in its primitive cell. On its own mesh of k-points, that structure's gap is zero in r²SCAN.", "No lower state came from starting with parallel spins."]}, "run_times": {"relaxation_and_ground_state": ["The learned potential PET-MAD, first guess at the structure, which DFT may not use (10 atoms): 12 s on 4 vCPUs (AMD EPYC).", "r²SCAN single point, 2 runs (10 atoms): 9 s (144 k-points, light settings) and 22 s (48 k-points, spin-polarised) on 4 vCPUs.", "r²SCAN single point, 3 runs (10 atoms): from 8 s (144 k-points, spin-polarised, light settings) to 15 s (400 k-points) on 16 vCPUs, summing to 34 s.", "r²SCAN relaxation, 2 runs (10 atoms, 192 k-points): 16 s (3 steps) and 20 s (10 steps) on 16 vCPUs.", "r²SCAN single point with band energies (10 atoms, 192 k-points, bands at 290 k-points): 17 s on 16 vCPUs (AMD EPYC).", "Together these used 26 vCPU-minutes."]}}